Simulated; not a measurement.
{"formula": "Ti4C3As", "space_group": "P6_3/mmc", "property": "Bader charges", "method": {"name": "r²SCAN, with Bader's analysis of the density", "program": "our DFT code", "known_error": "In our tests on over 100 crystals, our DFT code's and VASP's mean charges of an element differed by 0.01 e in the median, and by about 0.3 e at most, in perchlorates, where our DFT code's match a calculation with all the electrons."}, "notes": ["Sites are numbered by element in the order of the structure's list, and are given only where an element's atoms differ by 0.05 e or more.", "A Bader charge is not an oxidation state: in a salt it's usually smaller, and in an alloy it also counts how the atoms share the space.", "Our own script averages the atoms' charges, and gives any maximum of the density on a bond between two like atoms of a non-metal or metalloid to those atoms.", "Electrons between the atoms, as in an electride, count as an atom's unless the density has a maximum there."], "values": {"mean_charges_e": {"Ti": 1.7, "C": -1.89, "As": -1.12}, "charges_of_unlike_sites_e": {"Ti1": 1.62, "Ti2": 1.77}, "mean_basin_volumes_Å3": {"Ti": 8.4, "C": 13.1, "As": 20.6}}, "structure": {"cell": {"a": 3.136, "c": 21.914}, "sites": [["Ti", "4e", 0, 0, 0.1633], ["Ti", "4f", "1/3", "2/3", 0.0545], ["C", "2a", 0, 0, 0], ["C", "4f", "1/3", "2/3", 0.6146], ["As", "2c", "1/3", "2/3", 0.25]], "relaxed_in": "r²SCAN", "starting_structure": "a calculated one from the Open Quantum Materials Database"}, "ground_state": {"method": "r²SCAN", "program": "our DFT code", "energy_above_hull_meV_per_atom": 2, "magnetic_order": "none"}, "run_times": {"this_property": ["Our DFT code, r²SCAN single point with Bader charges (16 atoms, 768 k-points): 28 s on 4 vCPUs (AMD EPYC)."]}}